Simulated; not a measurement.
{"formula": "Co3Te4", "space_group": "C2/m", "property": "magnetic ordering temperature, exchange couplings and magnons", "method": {"name": "r²SCAN linear response, with a classical Monte Carlo", "program": "The DFT code and UppASD 6.0.2"}, "notes": ["The spins are turned slightly, with all the electrons free to relax, and the energy is mapped on E = −Σ J e·e over pairs of unit vectors, so a positive J favours parallel spins.", "The model leaves out anisotropy, which can hold a collinear order against a small gain.", "The Curie–Weiss temperature is much rougher than an ordering temperature, and can have the wrong sign where couplings compete.", "A coupling's neighbours are the number of such pairs that an atom of its first site has, on average.", "An element's sites are numbered as they come in the structure.", "The values leave out spin–orbit coupling.", "The remaining notes are on the crystal's structure and ground state.", "r²SCAN can give a metal moments that are too large, or that the real one lacks, and can choose the wrong order.", "r²SCAN puts the magnetic metals Cr, Fe and Co too low in energy beside many of their compounds, so this crystal's energy above the hull may be too high."], "values": {"neel_temperature_K": null, "mean_field_temperature_K": null, "curie_weiss_temperature_K": 5.7, "model_keeps_the_order": false, "magnon_bandwidth_meV": null, "mean_spins_with_what_they_induce_μB": {"Co1": 1.87, "Co2": 0.33}, "chief_couplings": [{"pair": "Co1–Co2", "distance_Å": 2.74, "neighbours": 2, "spins": "opposed", "J_meV": -10.4}, {"pair": "Co1–Co2", "distance_Å": 4.71, "neighbours": 4, "spins": "parallel", "J_meV": 9.7}, {"pair": "Co1–Co2", "distance_Å": 4.76, "neighbours": 4, "spins": "parallel", "J_meV": 5.3}, {"pair": "Co1–Co2", "distance_Å": 4.78, "neighbours": 4, "spins": "opposed", "J_meV": 4.3}, {"pair": "Co2–Co2", "distance_Å": 3.79, "neighbours": 2, "spins": "opposed", "J_meV": -4.1}, {"pair": "Co2–Co2", "distance_Å": 3.92, "neighbours": 2, "spins": "parallel", "J_meV": -1.3}, {"pair": "Co2–Co2", "distance_Å": 3.96, "neighbours": 2, "spins": "opposed", "J_meV": -1.6}, {"pair": "Co1–Co1", "distance_Å": 3.92, "neighbours": 2, "spins": "parallel", "J_meV": 8.0}, {"pair": "Co1–Co1", "distance_Å": 6.7, "neighbours": 4, "spins": "opposed", "J_meV": -5.2}, {"pair": "Co1–Co1", "distance_Å": 6.7, "neighbours": 2, "spins": "parallel", "J_meV": -1.8}]}, "structure": {"cell": {"a": 12.755, "b": 3.915, "c": 6.692, "beta": 121.33}, "sites": [["Co", "2a", 0, 0, 0], ["Co", "4i", 0.251, 0, 0.2586], ["Te", "4i", 0.133, 0, 0.4697], ["Te", "4i", 0.3687, 0, 0.0363]], "relaxed_in": "r²SCAN", "starting_structure": "a calculated one from the Alexandria database"}, "ground_state": {"method": "r²SCAN", "program": "dft", "energy_above_hull_meV_per_atom": 52, "magnetic_order": "antiferromagnetic"}, "notes_on_the_results": {"notes": ["In this calculation it is a metal.", "All of one atom's couplings add up to: Co1 +79.0, Co2 +45.6 meV. In such a sum each counts as positive where it favours this order. The model fades them out between 12 and 24 Å, and each sum is of the faded ones, though the chief couplings are given whole. In the model, parallel spins lie 15 meV per spin above this order, with the structure held.", "Cooled in UppASD, the model ends in a spiral or canted state, 2.4 meV per spin below this order. That gain is 7.7% of the cooled state's energy. In that state the Co1–Co2 pairs at 4.78 Å that are opposed in this order have a mean cosine of +0.10, and the Co1–Co1 pairs at 8.67 Å that are opposed in this order have a mean cosine of +0.81.", "In a classical Monte Carlo (UppASD) the cooled state orders at 176 K, against 273 K in mean field. Since that state isn't the collinear order that was calculated, neither of its temperatures is given as a value. Couplings from small turns may not hold so far from the calculated order, so they suggest only that turning some spins would lower it. Pairs with the small moments of Co2 carry 75% of the couplings. Such moments change their size as they turn, which the model leaves out, so the temperatures are rough.", "The response is on a k-mesh of 378 points, with a smearing of 0.1 eV.", "A metal's distant couplings converge slowly. In our test on 142 metals of up to 16 atoms, by the force theorem, a k-mesh 1.5 times as fine, with the couplings faded out by 36 Å, changed the mean-field temperature by a median 1%. It changed those stiffnesses and magnon speeds that we would give as values by a median 3%, and one in ten by over 14%, and it reversed the order's stability against small turns in 9 of the metals."]}, "run_times": {"this_property": ["r²SCAN single point (14 atoms, 60 k-points, spin-polarised, light settings): 13 s on 4 vCPUs (AMD EPYC).", "r²SCAN single point with exchange couplings (14 atoms, 378 k-points, spin-polarised): 6.3 min on 16 vCPUs (Intel Xeon).", "UppASD, classical Heisenberg Monte Carlo temperature scan with the model's ground state (6 spins and 3,602 couplings per cell, supercells of some thousands of spins): 10 min on 4 vCPUs (AMD EPYC).", "Together these used 2.4 vCPU-hours."]}}